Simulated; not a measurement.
{"formula": "LiHgAsCl6", "space_group": "C2", "property": "effective masses", "method": {"name": "r²SCAN+rVV10 without spin–orbit coupling or phonons, as the bare bands' conductivity masses, averaged over each edge's carriers at 300 K", "program": "The DFT code and BoltzTraP2 26.3.1", "known_error": "In our tests against HSE06 with spin–orbit coupling, r²SCAN's mean masses were 8% off for the electrons of 12 semiconductors and 13% off for the holes of nine, which were mostly too light."}, "notes": ["A carrier's mass is the harmonic mean over directions.", "The distance to the next band is the least at one k-point, among the states within 0.1 eV of the edge.", "Spin–orbit coupling on its heavy atoms can change the masses markedly.", "Coordinates of k are in the reciprocal axes of the conventional cell.", "The remaining notes are on the crystal's structure and ground state.", "The gap of a halide in r²SCAN+rVV10 is typically 25 to 35% too narrow, by our tests."], "values": {"electron_mass_mₑ": 0.62, "electron_masses_by_direction_mₑ": {"at 4° from [101]": 0.36, "at 2° from [10−1]": 0.82, "along b": 1.1}, "electron_mass_within_layers_mₑ": 0.5, "electron_density_of_states_mass_mₑ": 1.1, "effective_density_of_conduction_states_at_300_K_per_cm3": 2.8e+19, "conduction_bottom_at": "near k = (0.3, 0.99, −0.31)", "distance_to_the_next_conduction_band_eV": 1.13, "hole_mass_mₑ": 2.5, "hole_masses_by_direction_mₑ": {"along [101]": 1.6, "along [10−1]": 3.3, "along b": 3.5}, "hole_mass_within_layers_mₑ": 2.2, "hole_density_of_states_mass_mₑ": 5.0, "effective_density_of_valence_states_at_300_K_per_cm3": 2.8e+20, "valence_top_at": "near k = (0.25, 0.03, 0.31)", "distance_to_the_next_valence_band_eV": 0.53}, "structure": {"cell": {"a": 6.266, "b": 11.736, "c": 6.042, "beta": 97.41}, "sites": [["Li", "2a", 0, 0, 0], ["Hg", "2b", 0, 0.3061, 0.5], ["As", "2a", 0, 0.6279, 0], ["Cl", "4c", 0.175, 0.8231, 0.2609], ["Cl", "4c", 0.1917, 0.4986, 0.2239], ["Cl", "4c", 0.2075, 0.1343, 0.2416]], "relaxed_in": "r²SCAN+rVV10", "starting_structure": "a calculated one from the Alexandria database"}, "ground_state": {"method": "r²SCAN+rVV10", "program": "dft", "energy_above_hull_meV_per_atom": 57, "magnetic_order": "none"}, "notes_on_the_results": {"notes": ["The remaining notes are on the crystal's structure and ground state.", "The crystal's relaxation began in space group P1 with 9 atoms in the primitive cell, and ended within 0.03 Å of the higher symmetry of space group C2."]}, "run_times": {"this_property": ["r²SCAN+rVV10 single point with band energies, 5 runs (9 atoms, 48 k-points): from 15 s (bands at 280 k-points) to 25 s (bands at 320 k-points) on 16 vCPUs (Intel Xeon), summing to 95 s.", "r²SCAN+rVV10 single point with band energies (9 atoms, 48 k-points, bands at 2 k-points): 20 s on 4 vCPUs (Intel Xeon).", "BoltzTraP2, band interpolation and Boltzmann transport (9 atoms, 2 bands, 635 irreducible k-points): 15 s on 4 vCPUs (AMD EPYC).", "Together these used 28 vCPU-minutes."]}}